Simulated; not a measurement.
{"formula": "CoRh2Pt8", "space_group": "C2/m", "property": "electric field gradients and quadrupole couplings", "method": {"name": "r²SCAN", "program": "dft", "known_error": "These runs use the DFT code's usual PAW data, as the ground state did."}, "notes": ["The gradients are for atoms at rest. Vzz is the tensor's principal value of largest size. A coupling is the size of eQVzz/h, for the isotope's tabulated quadrupole moment Q (Stone, IAEA, INDC(NDS)-0833, 2021). A site's number counts its element's sites in the structure's order.", "Spin–orbit coupling is left out, which can move the gradients at and beside Pt. In our tests it moved some heavy elements' by next to nothing, and Bi's in Bi₂Se₃ by over half.", "The gradients are those of the magnetic state, whose order, uneven filling of the orbitals or slight distortion can give a site a gradient or an asymmetry that the structure's symmetry forbids. Where it makes a site's atoms differ, the largest is given. An NQR line leaves out the hyperfine field of that order, which would split it.", "The remaining notes are on the crystal's structure and ground state.", "r²SCAN puts the magnetic metals Cr, Fe and Co too low in energy beside many of their compounds, so one that has been made can seem unstable, most of all where that element is among its competing phases.", "The magnetic orders were compared without spin–orbit coupling, which is strong on Rh, and can change which is lowest.", "r²SCAN can give a metal moments that are too large, or that the real one lacks, and can choose the wrong order."], "caution": "Some of these results are doubtful; see the notes after them.", "values": {"sites": {"Co": {"Vzz_1e21_V_per_m2": -1.09, "asymmetry": 0.39, "isotope": "59Co", "quadrupole_coupling_size_MHz": 11.0, "highest_NQR_line_MHz": 2.33}, "Rh": {"Vzz_1e21_V_per_m2": -0.72, "asymmetry": 0.02}, "Pt1": {"Vzz_1e21_V_per_m2": -1.33, "asymmetry": 0.17, "Vzz_axis": "along its bonds to Co and Pt"}, "Pt2": {"Vzz_1e21_V_per_m2": 1.4, "asymmetry": 0.2, "Vzz_axis": "along its bonds to Pt and Rh"}, "Pt3": {"Vzz_1e21_V_per_m2": 2.25, "asymmetry": 0.95, "Vzz_axis": "at 82° to its shortest bond (to Pt)"}, "Pt4": {"Vzz_1e21_V_per_m2": 1.64, "asymmetry": 0.65, "Vzz_axis": "at 41° to its shortest bond (to Pt)"}}}, "structure": {"cell": {"a": 14.047, "b": 3.887, "c": 6.168, "beta": 105.35}, "sites": [["Co", "2a", 0, 0, 0], ["Rh", "4i", 0.2755, 0, 0.3688], ["Pt", "4i", 0.0918, 0, 0.4453], ["Pt", "4i", 0.181, 0, 0.9134], ["Pt", "4i", 0.3653, 0, 0.8189], ["Pt", "4i", 0.4542, 0, 0.2691]], "relaxed_in": "r²SCAN", "starting_structure": "a calculated one from the Alexandria database"}, "ground_state": {"method": "r²SCAN", "program": "dft", "energy_above_hull_meV_per_atom": 7, "magnetic_order": "ferromagnetic"}, "notes_on_the_results": {"notes": ["At Pt1, a coarser mesh of k-points changes the gradient by 5%.", "At Pt3, a coarser mesh of k-points changes the gradient by 5%.", "By Löwdin's projections in the DFT code, Pt2's d orbitals hold 8.94 electrons, and dxy + dx²−y² − (dxz + dyz)/2 − dz² is −0.01, with z along the axis of Vzz; Pt3's d orbitals hold 8.93 electrons, and dxy + dx²−y² − (dxz + dyz)/2 − dz² is −0.03, with z along the axis of Vzz; Pt4's d orbitals hold 8.95 electrons, and dxy + dx²−y² − (dxz + dyz)/2 − dz² is −0.02, with z along the axis of Vzz. These counts move charge from anions to cations, so they compare only between sites with like neighbours, and to about 0.03 electron. A positive imbalance makes Vzz more positive, but uneven p orbitals, which aren't counted, often outweigh it.", "The gradient at Pt1, Pt2, Pt3 and Pt4 is what is left of large parts that cancel.", "At Co and Rh, a coarser mesh of k-points may change the gradient by up to a quarter, or by 0.04 × 10²¹ V/m² where it is small.", "We haven't compared a gradient at Pt1, Pt2, Pt3 and Pt4 with measurement, so the known error doesn't cover it.", "Where the asymmetry is near 1, Vzz's sign and axis say little."]}, "run_times": {"this_property": ["r²SCAN single point with electric field gradients (11 atoms, 1,280 k-points, spin-polarised): 1.8 min on 16 vCPUs (Intel Xeon).", "r²SCAN single point with electric field gradients on a coarser k-mesh as a check (11 atoms, 600 k-points, spin-polarised): 2.6 min on 16 vCPUs (Intel Xeon).", "r²SCAN single point (11 atoms, 600 k-points, spin-polarised): 99 s on 16 vCPUs (AMD EPYC).", "Together these used 97 vCPU-minutes."]}}